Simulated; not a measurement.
{"formula": "Ba3Pd3Zn8", "space_group": "Immm", "property": "Bader charges", "method": {"name": "r²SCAN, with Bader's analysis of the density", "program": "our DFT code", "known_error": "In our tests on over 100 crystals, our DFT code's and VASP's mean charges of an element differed by 0.01 e in the median, and by about 0.3 e at most, in perchlorates, where our DFT code's match a calculation with all the electrons."}, "notes": ["Sites are numbered by element in the order of the structure's list, and are given only where an element's atoms differ by 0.05 e or more.", "A Bader charge is not an oxidation state: in a salt it's usually smaller, and in an alloy it also counts how the atoms share the space.", "Our own script averages the atoms' charges, and gives any maximum of the density on a bond between two like atoms of a non-metal or metalloid to those atoms.", "Electrons between the atoms, as in an electride, count as an atom's unless the density has a maximum there."], "values": {"mean_charges_e": {"Ba": 1.2, "Pd": -0.77, "Zn": -0.16}, "charges_of_unlike_sites_e": {"Ba1": 1.26, "Ba2": 1.17, "Pd1": -0.68, "Pd2": -0.82, "Zn1": -0.04, "Zn2": -0.28}, "mean_basin_volumes_Å3": {"Ba": 27.9, "Pd": 22.7, "Zn": 19.6}}, "structure": {"cell": {"a": 4.435, "b": 10.925, "c": 12.755}, "sites": [["Ba", "2a", 0, 0, 0], ["Ba", "4i", 0, 0, 0.3175], ["Pd", "2d", 0.5, 0, 0.5], ["Pd", "4h", 0, 0.2214, 0.5], ["Zn", "8l", 0, 0.287, 0.106], ["Zn", "8l", 0, 0.3044, 0.3112]], "relaxed_in": "r²SCAN", "starting_structure": "a calculated one from the Alexandria database"}, "ground_state": {"method": "r²SCAN", "program": "our DFT code", "energy_above_hull_meV_per_atom": 64, "magnetic_order": "none"}, "run_times": {"this_property": ["Our DFT code, r²SCAN single point with Bader charges (14 atoms, 288 k-points): 23 s on 16 vCPUs (Intel Xeon)."]}}